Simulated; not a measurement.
{"formula": "MgZrAu", "space_group": "P6_3/mmc", "property": "Mössbauer parameters", "of": {"nucleus": "197Au"}, "method": {"name": "r²SCAN", "program": "dft", "known_error": "Those of linear gold(I) were 11 to 38% too small, and those of square-planar gold(III) up to 1.9 mm/s off, most of all where the measured one is near zero."}, "notes": ["Spin–orbit coupling is left out, which can move the gradients at and beside Au. In our tests it moved some heavy elements' by next to nothing, and Bi's in Bi₂Se₃ by over half.", "The line was fitted to shifts from −1.47 to +2.45 mm/s, so one outside that range may be further off."], "structure": {"cell": {"a": 4.819, "c": 5.885}, "sites": [["Mg", "2a", 0, 0, 0], ["Zr", "2c", "1/3", "2/3", 0.25], ["Au", "2d", "1/3", "2/3", 0.75]], "relaxed_in": "r²SCAN", "starting_structure": "a guess, made by putting other elements into another crystal's structure, and relaxing or resizing it with learned potentials"}, "values": {"sites": {"Au": {"isomer_shift_mm_per_s": null, "quadrupole_splitting_mm_per_s": -0.34, "Vzz_1e21_V_per_m2": -3.2, "asymmetry": 0, "Vzz_axis": "along c (towards a neighbouring Zr)"}}}, "ground_state": {"method": "r²SCAN", "program": "dft", "energy_above_hull_meV_per_atom": 0, "magnetic_order": "none"}, "notes_on_the_results": {"notes": ["The parameters are for atoms at rest. Velocities are for the γ ray of 77.3 keV. The splitting has the sign of eQVzz, for the ground level's tabulated quadrupole moment Q of +547 mb (Stone, IAEA, INDC(NDS)-0833, 2021).", "At Au the isomer shift comes out as +6.18 mm/s.", "By Löwdin's projections in the DFT code, Au's d orbitals hold 9.51 electrons, and dxy + dx²−y² − (dxz + dyz)/2 − dz² is −0.02, with z along the axis of Vzz. These counts move charge from anions to cations, so they compare only between sites with like neighbours, and to about 0.03 electron. A positive imbalance makes Vzz more positive, but uneven p orbitals, which aren't counted, often outweigh it.", "The isomer shift is against a source in Pt, from the density at the nucleus by a straight line that is fitted to the measured shifts of 12 sites. It misses those by nearly a fifth of their range, so the shift isn't given as a value.", "The remaining notes are on the crystal's structure and ground state.", "The crystal's relaxation began in space group Pnma with 12 atoms in the primitive cell, and ended within 0.03 Å of the higher symmetry of space group P6_3/mmc."]}, "run_times": {"this_property": ["r²SCAN single point with electric field gradients (6 atoms, 4,046 k-points): 27 s on 4 vCPUs (Intel Xeon).", "r²SCAN single point with electric field gradients on a coarser k-mesh as a check (6 atoms, 1,859 k-points): 32 s on 4 vCPUs (Intel Xeon).", "r²SCAN single point (6 atoms, 900 k-points): 9 s on 4 vCPUs (AMD EPYC).", "Together these used 4.5 vCPU-minutes."]}}